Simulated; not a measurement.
{"formula": "Mo2Pd3", "space_group": "I4/mmm", "property": "magnetic moments under pressure", "method": {"name": "r²SCAN, from cells of slightly less and more volume with the shape and atoms relaxed, at 0 K", "program": "dft", "known_error": "In our tests of r²SCAN on three strongly magnetic metals, the net moment's fall with pressure was within 12% of the measured one in two of them, but three times too small in YFe₂, and in 29 crystals whose d ln m/d ln V was 1 or more, another meta-GGA found no magnetic order in half, and typically differed by a factor of two in the rest."}, "caution": "The crystal's structure or ground state is in some doubt; see the notes after the results.", "structure": {"cell": {"a": 2.733, "c": 20.028}, "sites": [["Mo", "4e", 0, 0, 0.3987], ["Pd", "2a", 0, 0, 0], ["Pd", "4e", 0, 0, 0.1978]], "relaxed_in": "r²SCAN", "starting_structure": "a calculated one from the Alexandria database"}, "values": {"log_moment_slope_with_log_volume": null, "hydrostatic_bulk_modulus_GPa": null}, "ground_state": {"method": "r²SCAN", "program": "dft", "energy_above_hull_meV_per_atom": 55, "magnetic_order": "antiferromagnetic", "kind_of_order_is_decided_in_this_method": false}, "notes_on_the_results": {"notes": ["The moments end in another state, even with no strain, so the numbers that follow may be far off, and don't count as results. With 2% less and more volume (steps of 0.02 in ln V), and the shape and atoms relaxed, in the same magnetic order, the pressure changes by +4.79 and −4.30 GPa, which is a bulk modulus of 227 GPa. Each 1% of volume changes a by 0.33% and c by 0.34%. The moments are too weak for a slope, at 0.000 μB per atom. From the squeezed cell to the stretched one, the integral of the spin density's size is 0.000, 0.000 and 0.000 μB per atom.", "The remaining notes are on the crystal's structure and ground state.", "The magnetic order is undecided, since the lowest states are too close to rank with confidence. DFT often gives a metal weak moments that the real one lacks, so this one's may not be real."]}, "run_times": {"this_property": ["r²SCAN relaxation in a fixed cell, 16 runs (10 atoms, 640 k-points, spin-polarised): from 31 s to 1.9 min (both of those: 3 steps) on 16 vCPUs, summing to 15 min."]}}